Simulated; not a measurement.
{"material": "amorphous SiO₂/largely crystalline HfO₂ with an oxide layer of Yb", "family": "dipole layers between amorphous silica and largely crystalline hafnia", "design": {"dopant": "Yb", "codopant": null, "share": 50}, "added_cations_1e14_per_cm2": {"Yb": 7.26}, "method": "Learned potentials made this structure. NEP89 quenched the two films, and PET-MAD relaxed them, and then, with every mass set to 25 u, melted the middle of the stack at 5000 K, held it at 3200 K for 4.5 ps, cooled it to 1400 K in 9 ps and then to 100 K, and relaxed it. r²SCAN in VASP at 420 eV (PAW, Γ point, dipole correction) then relaxed it for up to 12 steps, towards 0.12 eV/Å. Atoms tagged 0 stayed where the potentials put them, and those tagged 2 moved as one body. A threshold shift is the vacuum step of a blank, which is the same stack with a layer of HfO₂, less this stack's. The learned potential is poor for open 4f shells, so it melted Lu in place of Yb, and only the DFT relaxation tells the two apart. There Yb is trivalent, with its 4f electrons held in the core, so their levels are left out of the gap. Our DFT code has no PAW file of Eu, Gd or Yb with 4f in the core, so VASP calculated these cells. The undoped ones are our DFT code's.", "check_against_measurements": "This method missed its check: for six elements, differences between mean shifts were 0.32 V off, where 0.25 was allowed and predicting no change gives 0.44. That supports a large change's direction, and not its size. The other quantities are unchecked. No measured shift was compared for Yb.", "limits": "There is no silicon channel, gate metal or fixed charge, and the layer was put at the interface by hand. The potentials have no explicit long-range electrostatics. PET-MAD's energies favour large dipoles more than r²SCAN's do, so it probably exaggerates differences between layers. The slab's free faces can set its gap. The melt's height is fixed by an assumed volume for each oxide, which the added thickness mostly repeats.", "note": "This is one small glass. Its step scatters from glass to glass by 0.6 to 1.2 V, depending on the layer, so only the mean of many is a prediction. A state's shares are of its weight inside VASP's PAW spheres, and another division would give other shares.", "zero_of_the_shifts": "The blank only adds HfO₂ to HfO₂, which should shift nothing, yet its vacuum step lies 0.26 ± 0.05 V from that of the stack with no layer, for an unknown cause. So the zero of these shifts is unsure by about that much, and those from the blank were mostly more negative than the measured ones.", "threshold_shift_of_all_cells_V": {"mean": -0.272, "standard_error": 0.088, "cells": 127, "mean_from_the_stack_with_no_layer": -0.004}, "r2SCAN": {"vacuum_step_hafnia_less_silica_eV": -1.018, "slab_gap_eV": 4.112, "highest_filled_state_shares": {"O": 0.95, "Si": 0.0, "Hf": 0.05, "Yb": 0.0}, "lowest_empty_state_shares": {"O": 0.19, "Si": 0.0, "Hf": 0.78, "Yb": 0.03}, "threshold_shift_V": 0.244, "largest_force_left_eV_per_angstrom": 0.118, "dopants": {"Yb": {"effective_coordination_number": 4.77, "oxygen_bond_angstrom": 2.178, "share_of_its_oxygens_on_Si": 0.5, "share_of_its_oxygens_on_Hf": 0.6}}, "Si_O_Si_bridges": 38, "oxygens_on_one_Si": 20, "O_O_bonds": 0}, "structure_from_the_learned_potentials": {"cell_angstrom": [10.5, 10.5, 29.0], "elements": "O O O O O O Si O O O O Si O Si O O O O O O Si Si O O O Si O O Si Si O O Si O O O Si Si O O O Si O Si O Si O O O O O Si Si Si O O Si Si O Si O Si O Si O O O Si O O O Si O O O Hf O O O Hf Hf Hf O O O Hf Hf O O O O O O O O O O O Hf O O Hf O Hf O Hf O O Hf Hf O O Hf O O Hf Hf Hf O O O O O Hf Hf Hf O O O O O O Hf O O O Hf Hf O O Hf Hf O O O O O O O O Yb O Yb Yb O Yb Yb Yb O Yb Yb O O O", "tags": "10001101011011010100010001101011110100110100101110011000110110110010001012112222121121221212222111111221211221212112211222212111121221121112221211111111111111111111", "positions_angstrom": [[10.116, 8.838, 15.892], [0.661, 9.747, 8.091], [6.392, 0.08, 5.826], [7.056, 6.276, 7.716], [0.965, 1.448, 9.751], [6.674, 4.418, 9.698], [3.548, 4.322, 8.338], [10.391, 8.896, 12.331], [1.014, 5.761, 5.468], [1.582, 9.531, 10.563], [9.321, 0.47, 14.133], [2.032, 4.522, 5.767], [8.405, 7.502, 12.158], [7.027, 9.252, 9.799], [0.21, 8.219, 5.973], [8.608, 2.076, 9.368], [8.786, 9.761, 6.816], [3.586, 5.262, 9.668], [6.623, 9.384, 8.24], [3.448, 2.837, 8.985], [7.683, 5.137, 8.646], [9.888, 1.247, 12.891], [4.848, 4.446, 7.368], [6.923, 8.059, 5.89], [3.56, 4.6, 5.115], [10.323, 5.969, 9.417], [4.96, 3.729, 11.438], [0.083, 6.417, 7.879], [1.486, 0.016, 9.28], [8.781, 2.547, 7.84], [8.662, 8.966, 9.988], [4.289, 6.058, 12.228], [1.282, 9.762, 12.106], [0.538, 2.818, 18.476], [0.452, 0.403, 5.712], [2.546, 4.192, 12.046], [10.4, 6.648, 6.269], [6.131, 1.59, 6.393], [4.157, 3.338, 15.3], [0.121, 7.195, 10.451], [1.228, 3.154, 5.318], [3.716, 9.514, 14.008], [7.602, 1.926, 6.952], [0.953, 1.858, 6.279], [0.51, 4.608, 9.87], [5.069, 4.354, 5.762], [8.713, 5.864, 9.641], [6.163, 8.202, 10.597], [7.275, 2.58, 11.566], [2.431, 1.623, 6.888], [10.278, 2.245, 7.333], [0.657, 2.888, 16.856], [7.918, 1.399, 10.66], [3.51, 1.493, 8.081], [5.62, 2.829, 5.441], [5.017, 1.381, 7.547], [9.46, 8.112, 11.111], [6.546, 3.995, 11.273], [8.871, 6.285, 5.783], [3.799, 4.867, 11.233], [0.955, 0.824, 12.518], [7.275, 6.494, 6.124], [7.11, 4.984, 12.435], [6.485, 6.589, 15.617], [2.263, 4.556, 7.379], [8.531, 4.134, 7.708], [6.818, 0.292, 10.342], [10.399, 9.663, 6.645], [6.222, 5.468, 5.369], [3.064, 0.186, 8.89], [4.988, 6.176, 15.069], [7.186, 9.444, 6.705], [5.926, 7.664, 16.715], [4.006, 10.263, 23.873], [4.1, 8.623, 18.143], [8.249, 9.112, 19.965], [9.242, 2.616, 21.871], [7.502, 7.823, 23.827], [7.508, 10.265, 23.876], [5.753, 3.864, 23.455], [7.755, 3.548, 17.046], [7.504, 1.205, 22.35], [9.884, 6.47, 17.417], [8.708, 1.819, 17.646], [4.003, 2.57, 23.822], [0.34, 8.381, 17.714], [4.008, 6.45, 22.349], [9.255, 0.086, 22.062], [9.963, 5.934, 14.419], [4.002, 5.013, 23.881], [6.185, 9.407, 19.47], [2.248, 2.61, 21.87], [0.508, 5.01, 23.885], [9.25, 7.864, 21.87], [5.757, 0.087, 22.058], [7.029, 10.487, 15.816], [8.45, 4.028, 19.006], [1.603, 9.897, 17.741], [2.271, 1.951, 19.673], [7.658, 7.128, 20.15], [3.989, 5.556, 17.7], [5.757, 9.115, 23.448], [5.751, 2.613, 21.867], [6.174, 9.545, 17.396], [7.503, 5.014, 23.885], [9.249, 2.205, 19.59], [8.223, 9.446, 17.946], [0.498, 2.568, 23.826], [9.252, 3.864, 23.46], [4.388, 8.985, 20.037], [5.756, 5.334, 22.065], [5.876, 2.96, 17.336], [7.505, 6.453, 22.355], [3.898, 6.891, 20.228], [9.973, 2.898, 12.828], [2.259, 9.112, 23.448], [0.509, 6.447, 22.353], [2.734, 0.345, 16.451], [3.759, 0.596, 14.456], [2.264, 7.859, 21.863], [7.497, 2.571, 23.828], [4.012, 7.82, 23.821], [9.256, 5.338, 22.073], [2.55, 5.765, 19.377], [4.005, 1.201, 22.348], [0.58, 5.646, 16.059], [0.716, 5.957, 20.148], [7.952, 0.824, 20.179], [0.468, 1.229, 20.274], [0.513, 7.818, 23.82], [7.313, 7.317, 14.458], [2.256, 5.332, 22.063], [9.256, 9.116, 23.453], [7.352, 5.375, 16.204], [10.049, 8.436, 19.47], [0.506, 10.259, 23.878], [3.973, 3.6, 17.293], [3.715, 7.227, 16.566], [2.94, 1.901, 17.75], [2.253, 0.084, 22.059], [0.504, 1.2, 22.352], [2.254, 3.863, 23.455], [1.876, 6.953, 17.666], [5.758, 7.862, 21.863], [4.752, 0.401, 16.89], [5.046, 8.856, 13.488], [9.085, 0.777, 11.563], [0.89, 1.489, 16.08], [9.918, 3.818, 16.191], [3.197, 8.935, 15.504], [5.661, 1.598, 15.316], [3.695, 0.525, 20.135], [0.978, 3.039, 11.06], [9.301, 7.963, 14.101], [2.436, 9.205, 13.046], [8.587, 4.241, 13.885], [3.53, 4.957, 14.039], [9.236, 5.992, 19.416], [7.509, 2.86, 15.097], [6.124, 7.328, 12.456], [9.086, 0.278, 16.199], [3.059, 3.825, 19.392], [2.341, 6.256, 15.188], [1.818, 4.043, 16.598]]}, "structure_after_r2SCAN": {"cell_angstrom": [10.5, 10.5, 29.0], "elements": "O O O O O O Si O O O O Si O Si O O O O O O Si Si O O O Si O O Si Si O O Si O O O Si Si O O O Si O Si O Si O O O O O Si Si Si O O Si Si O Si O Si O Si O O O Si O O O Si O O O Hf O O O Hf Hf Hf O O O Hf Hf O O O O O O O O O O O Hf O O Hf O Hf O Hf O O Hf Hf O O Hf O O Hf Hf Hf O O O O O Hf Hf Hf O O O O O O Hf O O O Hf Hf O O Hf Hf O O O O O O O O Yb O Yb Yb O Yb Yb Yb O Yb Yb O O O", "tags": "10001101011011010100010001101011110100110100101110011000110110110010001012112222121121221212222111111221211221212112211222212111121221121112221211111111111111111111", "positions_angstrom": [[10.012, 8.766, 15.89], [0.661, 9.747, 8.091], [6.392, 0.08, 5.826], [7.056, 6.276, 7.716], [0.965, 1.44, 9.746], [6.666, 4.418, 9.693], [3.548, 4.322, 8.338], [10.345, 8.85, 12.315], [1.014, 5.761, 5.468], [1.555, 9.523, 10.559], [9.24, 0.356, 14.108], [2.032, 4.522, 5.767], [8.366, 7.453, 12.135], [7.004, 9.234, 9.803], [0.21, 8.219, 5.973], [8.6, 2.066, 9.362], [8.786, 9.761, 6.816], [3.578, 5.261, 9.668], [6.623, 9.384, 8.24], [3.448, 2.837, 8.985], [7.683, 5.137, 8.646], [9.862, 1.185, 12.923], [4.848, 4.446, 7.368], [6.923, 8.059, 5.89], [3.56, 4.6, 5.115], [10.333, 5.945, 9.411], [4.932, 3.67, 11.396], [0.083, 6.417, 7.879], [1.488, 0.007, 9.278], [8.781, 2.547, 7.84], [8.637, 8.927, 9.976], [4.28, 5.995, 12.226], [1.245, 9.703, 12.104], [0.414, 2.748, 18.399], [0.452, 0.403, 5.712], [2.518, 4.147, 12.031], [10.4, 6.648, 6.269], [6.131, 1.59, 6.393], [4.063, 3.265, 15.289], [0.118, 7.166, 10.454], [1.228, 3.154, 5.318], [3.658, 9.422, 14.001], [7.602, 1.926, 6.952], [0.953, 1.858, 6.279], [0.511, 4.578, 9.867], [5.069, 4.354, 5.762], [8.723, 5.839, 9.648], [6.125, 8.188, 10.596], [7.28, 2.572, 11.557], [2.431, 1.623, 6.888], [10.278, 2.245, 7.333], [0.555, 2.817, 16.778], [7.923, 1.385, 10.656], [3.51, 1.493, 8.081], [5.62, 2.829, 5.441], [5.017, 1.381, 7.547], [9.429, 8.064, 11.094], [6.518, 3.968, 11.258], [8.871, 6.285, 5.783], [3.777, 4.823, 11.223], [0.931, 0.758, 12.564], [7.275, 6.494, 6.124], [7.052, 4.956, 12.434], [6.424, 6.524, 15.6], [2.263, 4.556, 7.379], [8.531, 4.134, 7.708], [6.822, 0.269, 10.371], [10.399, 9.663, 6.645], [6.222, 5.468, 5.369], [3.064, 0.186, 8.89], [4.934, 6.083, 15.065], [7.186, 9.444, 6.705], [5.858, 7.605, 16.689], [3.841, 10.214, 23.777], [4.026, 8.568, 18.09], [8.106, 9.06, 19.903], [9.077, 2.568, 21.776], [7.337, 7.774, 23.732], [7.343, 10.217, 23.78], [5.588, 3.816, 23.36], [7.632, 3.472, 17.007], [7.34, 1.157, 22.254], [9.846, 6.379, 17.37], [8.596, 1.759, 17.58], [3.838, 2.522, 23.727], [0.277, 8.296, 17.676], [3.843, 6.402, 22.254], [9.09, 0.038, 21.966], [9.916, 5.883, 14.379], [3.838, 4.965, 23.785], [6.065, 9.358, 19.426], [2.083, 2.562, 21.774], [0.343, 4.961, 23.789], [9.085, 7.816, 21.774], [5.592, 0.039, 21.962], [6.902, 10.423, 15.767], [8.342, 3.974, 18.929], [1.521, 9.824, 17.711], [2.121, 1.881, 19.595], [7.501, 7.086, 20.07], [3.885, 5.477, 17.678], [5.593, 9.067, 23.352], [5.586, 2.565, 21.771], [6.047, 9.497, 17.361], [7.338, 4.966, 23.789], [9.111, 2.152, 19.518], [8.07, 9.424, 17.9], [0.333, 2.519, 23.73], [9.087, 3.816, 23.364], [4.278, 8.926, 19.985], [5.592, 5.286, 21.97], [5.769, 2.895, 17.298], [7.34, 6.405, 22.259], [3.742, 6.845, 20.154], [9.946, 2.839, 12.913], [2.094, 9.064, 23.352], [0.344, 6.399, 22.257], [2.639, 0.275, 16.418], [3.68, 0.51, 14.428], [2.099, 7.811, 21.767], [7.333, 2.523, 23.732], [3.847, 7.772, 23.725], [9.091, 5.289, 21.977], [2.41, 5.7, 19.32], [3.84, 1.153, 22.252], [0.519, 5.569, 16.008], [0.571, 5.918, 20.07], [7.8, 0.792, 20.105], [0.311, 1.179, 20.198], [0.348, 7.77, 23.724], [7.261, 7.24, 14.436], [2.092, 5.284, 21.967], [9.091, 9.068, 23.357], [7.301, 5.314, 16.19], [9.881, 8.354, 19.372], [0.341, 10.211, 23.783], [3.867, 3.528, 17.282], [3.66, 7.145, 16.549], [2.831, 1.829, 17.703], [2.088, 0.036, 21.963], [0.339, 1.151, 22.257], [2.089, 3.815, 23.36], [1.812, 6.899, 17.631], [5.593, 7.814, 21.767], [4.644, 0.357, 16.856], [4.997, 8.767, 13.492], [9.115, 0.784, 11.539], [0.795, 1.404, 16.028], [9.829, 3.754, 16.103], [3.132, 8.847, 15.494], [5.557, 1.538, 15.281], [3.56, 0.463, 20.074], [0.916, 2.997, 11.083], [9.243, 7.896, 14.074], [2.386, 9.104, 13.031], [8.532, 4.192, 13.903], [3.49, 4.889, 14.028], [9.093, 5.955, 19.336], [7.41, 2.799, 15.062], [6.098, 7.268, 12.437], [8.944, 0.19, 16.176], [2.896, 3.756, 19.328], [2.288, 6.175, 15.173], [1.733, 3.963, 16.539]]}, "run_times": ["melt and quench of 2 cells with the learned potential PET-MAD, 64 runs (164 atoms): 2,050 to 5,884 s each on 4 vCPUs (AMD EPYC, Intel Xeon).", "r²SCAN relaxation in VASP, 128 runs (164 atoms): 921 to 14,231 s each on 16 vCPUs (AMD EPYC, Intel Xeon).", "HSE06 single point in VASP, 4 runs (164 atoms): 1,206 to 1,840 s each on 16 vCPUs (AMD EPYC)."]}